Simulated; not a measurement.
{"formula": "InNpO4", "space_group": "Cmmm", "property": "effective masses", "method": {"name": "r²SCAN without spin–orbit coupling or phonons, as the bare bands' conductivity masses, averaged over each edge's carriers at 300 K", "program": "The DFT code and BoltzTraP2 26.3.1"}, "notes": ["A carrier's mass is the harmonic mean over directions.", "The distance to the next band is the least at one k-point, among the states within 0.1 eV of the edge.", "The masses are averaged over magnetic domains.", "The moments are held in their order, which a real crystal may have lost at 300 K. Another order, even of nearly the same energy, can halve or double a heavy mass.", "Values are capped at 50 mₑ. A heavier mass is only rough, and the interpolation's noise can make it far too light.", "In reality an actinide's 5f bands are much changed by spin–orbit coupling and by correlation, which are left out, so the figures for any edge that is made of them are only a rough guide.", "The remaining notes are on the crystal's structure and ground state.", "A partly filled 5f shell has several states in r²SCAN, and a calculation can end in one that is up to 0.1 eV per atom above the lowest, with another gap and another ranking of the magnetic orders.", "The ground state's moments on neptunium are the spins alone, without the orbital moments that spin–orbit coupling brings. The real moments on neptunium, and their order, may be quite different, or they may vanish.", "r²SCAN puts the filled 5f levels of neptunium too high and the empty ones too low, so the real gap may be much wider than r²SCAN's, as it was by 1.5 to 2 eV in our tests of three dioxides.", "r²SCAN can choose the wrong magnetic order, or give one to a crystal that really has none."], "caution": "Some of these results are doubtful; see the notes after them.", "values": {"electron_mass_mₑ": 3.4, "electron_masses_by_direction_mₑ": {"along a": 2.5, "along b": 2.9, "along c": 7.6}, "electron_density_of_states_mass_mₑ": 3.3, "effective_density_of_conduction_states_at_300_K_per_cm3": 1.5e+20, "distance_to_the_next_conduction_band_of_its_spin_eV": 0.21, "hole_mass_mₑ": 14, "hole_masses_by_direction_mₑ": {"along c": 4.9, "along b": "over 50", "along a": "over 50"}, "hole_density_of_states_mass_mₑ": 21, "effective_density_of_valence_states_at_300_K_per_cm3": 2.3e+21, "distance_to_the_next_valence_band_of_its_spin_eV": 0.56}, "structure": {"cell": {"a": 6.832, "b": 6.907, "c": 3.492}, "sites": [["In", "2a", 0, 0, 0], ["Np", "2c", 0.5, 0, 0.5], ["O", "4h", 0.1994, 0, 0.5], ["O", "4i", 0, 0.3074, 0]], "relaxed_in": "r²SCAN", "starting_structure": "a calculated one from the Alexandria database"}, "ground_state": {"method": "r²SCAN", "program": "dft", "energy_above_hull_meV_per_atom": 37, "magnetic_order": "antiferromagnetic"}, "notes_on_the_results": {"notes": ["Holes: 4.89 mₑ along c, 190 along b and 200 along a, with a harmonic mean of 14.0. Their density-of-states mass, with all bands and valleys, is 20.6 mₑ. At the edge's own wavevector, the next band of its spin lies 0.68 eV lower. Among the states within 0.1 eV of the edge, that vertical distance falls to about 0.56 eV.", "The gap of these bands, 0.89 eV, is well under HSE06's, 3.12, so their edges may be other states than the real ones, or have other shapes.", "The magnetic cell is twice as large as the crystal's primitive cell. That folds the bands, so the next band can be the same one, brought from another wavevector.", "The remaining notes are on the crystal's structure and ground state.", "In its magnetic order, a distortion strains the crystal by up to 0.7% and shifts atoms by up to 0.07 Å, which is averaged out in the structure that is given."], "on_the_method": {"known_error": "We have no test on magnets or on bands as narrow as its electrons' and holes', whose masses depend strongly on the functional, and whose real carriers often hop as small polarons."}}, "run_times": {"this_property": ["r²SCAN single point with band energies, 6 runs (12 atoms, 224 k-points, spin-polarised): from 25 s (bands at 1 k-point) to 83 s (bands at 320 k-points) on 16 vCPUs (Intel Xeon), summing to 5.4 min.", "BoltzTraP2, band interpolation and Boltzmann transport (12 atoms, 8 bands, 611 irreducible k-points): 8 s on 4 vCPUs (AMD EPYC).", "Together these used 87 vCPU-minutes."]}}